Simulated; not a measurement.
{"formula": "Fr2KLuI6", "space_group": "Fm-3m", "property": "band gap", "method": {"name": "HSE06, without phonons or spin–orbit coupling, but for the values that name the coupling", "program": "dft"}, "notes": ["The change that spin–orbit coupling makes to the gap is from HSE06 made self-consistent with it.", "The remaining notes are on the crystal's structure and ground state.", "Nearly all the compounds of Fr from which the hull is built are copies of like elements' compounds, so a missing competing phase is likelier than usual."], "structure": {"cell": {"a": 12.428}, "sites": [["Fr", "8c", 0.25, 0.25, 0.25], ["K", "4a", 0, 0, 0], ["Lu", "4b", 0.5, 0.5, 0.5], ["I", "24e", 0.2632, 0, 0]], "relaxed_in": "r²SCAN+rVV10", "starting_structure": "a guess, made by putting other elements into another crystal's structure, with its cell estimated from like compounds, by learned potentials and a fit to DFT's volumes"}, "values": {"band_gap_eV": 4.57, "gap_type": "direct", "valence_top_at": "Γ", "conduction_bottom_at": "Γ", "least_direct_gap_eV": 4.57, "band_gap_with_spin_orbit_eV": 4.32, "least_direct_gap_with_spin_orbit_eV": 4.32}, "ground_state": {"method": "r²SCAN+rVV10", "program": "dft", "energy_above_hull_meV_per_atom": 29, "band_gap_eV": 3.93, "band_gap_with_spin_orbit_eV": 3.69, "magnetic_order": "none"}, "notes_on_the_results": {"on_the_method": {"known_error": "In our tests on ten ionic halides to which it gave 4 to 6 eV, HSE06 was 1.1 to 2.6 eV narrower than the measured band gap."}}, "run_times": {"this_property": ["HSE06 single point with band energies (10 atoms, 16 k-points, bands at 2 k-points): 20 s on 32 vCPUs (Intel Xeon).", "HSE06 single point (10 atoms, 2×2×2 k-mesh): 10 s on 16 vCPUs (Intel Xeon).", "HSE06+SOC single point (10 atoms, 2×2×2 k-mesh): 2.4 min on 32 vCPUs (Intel Xeon).", "Together these used 90 vCPU-minutes."]}}